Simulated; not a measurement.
{"case": "Mg in place of Ga or In at the interface of In₀.₅Ga₀.₅As on InP(001)", "method": "The results below are calculated by density functional theory, and not measured. Each follows the name of its functional. The learned potential PET-MAD relaxed 102 starting structures. From its lowest and displacements of the best, r²SCAN in our DFT code (PAW, 500 eV, Gaussian smearing of 0.1 eV) relaxed 22 to 0.02 eV/Å on a shifted 3×3 k-mesh, and gave the listed sites' values on 7×7. The cell keeps the clean superlattice's size. HSE06, also in our DFT code, ran on the whole cell at r²SCAN's structures. Its value is its difference from r²SCAN on 2×2, added to r²SCAN's. Taking that on 2×2 with another shift instead moves the energies and shifts that are given by up to 0.01 eV. For 2 of HSE06's sites our DFT code warned that a state with a gap or unpaired electrons might lie lower, which wasn't pursued. Band edges are the bulk crystal's in the same functional, placed in the cell by the potential at its atoms. For the lower density, only each region's lowest site, and any undistorted rival of a distorted one, were relaxed again by r²SCAN in a wider cell, with spin where they had it and values on 4×4. The meshes leave a change of under about 0.03 eV between the densities unresolved. A site has spin only where a moment is given. Nothing has spin–orbit coupling.", "check_against_measurements": "Eight partition energies, of B, P and As between Si or Ge and SiGe and of Be and Zn at junctions on GaAs and InP, were compared with values worked out from measured concentrations, after scaling to the measured alloy where that differed. r²SCAN had the preferred side right in all eight and missed them by 0.05 eV (root mean square), and HSE06 by 0.07 eV, against 0.12 eV for guessing no preference. Arsenic was tested only against Ge, and the values on Si are means over two ordered alloys, of which that with 25% Ge gave P no preference. No measurement tested the segregation energies to the interface itself, the shifts, the offsets, any interstitial, any other dopant or host, or any other sort of junction.", "numerical_checks": "In 13 cases at such junctions, r²SCAN single points in VASP came within 0.02 eV of our DFT code's for one segregation energy each and any shift, and a finer k-mesh moved those by up to 0.02 eV. A longer search found no lower site for that energy. In eight more, with Li, Na, Cu, Br, Tl, Pb, Sc and Cd, r²SCAN in VASP came within 0.03 eV.", "limits": "This is one ordered interface at 0 K, with one dopant atom in each cell. It has no steps, dislocations, vacancies, clusters or second phases, which can dominate a real sample, and nothing tests whether so much of the dopant would dissolve.", "interface": "Calculated figures here are r²SCAN's, unless another method is named. The cell is a coherent (001) superlattice of 28 Å of InP and 31 Å of In₀.₅Ga₀.₅As, in the zinc-blende structure, at r²SCAN's lattice constant of InP (a = 5.907 Å). The In₀.₅Ga₀.₅As is stretched by 0.3% in the plane. The In₀.₅Ga₀.₅As is an ordered stand-in for the random alloy, in which every As has two In and two Ga neighbours. Its cations have the CuAu order, along an axis in the interface's plane. At both interfaces the InP ends in In, which bonds to As. The atoms and the period were relaxed in r²SCAN from the ideal lattice's sites. No intermixed or stepped interface was tried, and there are no dislocations.", "definitions": "The segregation energy is that of the cell with Mg on the lowest site found at the interface, less that with it on the lowest found in one side's interior, both in place of Ga or In. It is negative where the dopant prefers the interface, which reaches from about 4.0 Å under the boundary to 3.0 Å over it. The boundary is the height at which InP, below, meets In₀.₅Ga₀.₅As. The energies in sites count from that lowest site at the interface. Every cell is neutral and has one dopant, so in an interior too the dopants form a sheet. Its carriers can pass to the other side, 1 to 2 nm away, so that reference isn't a bulk crystal's at a set Fermi level. The shift is the rise that the dopant gives to the bands of In₀.₅Ga₀.₅As against those of InP, from the electrostatic potential at each side's deep atoms, followed along its slope to the boundary. Only one of the cell's two interfaces is doped. An offset is the edge of In₀.₅Ga₀.₅As less that of InP. Sites that replace different atoms are compared at the chemical potentials that the crystals InP, InAs and GaAs set. It wasn't tried in place of P or As or as an interstitial, where it may lie lower.", "dopant_density_in_1e14_per_cm2": 1.43, "segregation_energy_eV": {"from the interior of InP": {"r2SCAN": -0.13, "HSE06": -0.14}, "from the interior of In₀.₅Ga₀.₅As": {"r2SCAN": 0.07, "HSE06": 0.07}}, "band_offset_shift_eV": {"r2SCAN": null, "HSE06": null}, "lowest_site_at_the_interface": {"relaxed_in": "r2SCAN", "place": "the first atomic layer of InP", "sort": "in place of In", "height_over_the_boundary_A": -0.8, "neighbours": "2 P at 2.51 Å and 2 As at 2.60 Å", "replaces_atom": 75}, "partition_energy_eV": {"inside In₀.₅Ga₀.₅As less inside InP": {"r2SCAN": -0.2, "HSE06": -0.21}}, "band_offsets_eV": {"r2SCAN": {"clean": {"valence": 0.36, "conduction": -0.4}}, "HSE06": {"clean": {"valence": 0.4, "conduction": -0.36}}}, "at_a_lower_density_in_r2SCAN": {"dopant_density_in_1e14_per_cm2": 0.72, "segregation_energy_eV": {"from the interior of InP": -0.11, "from the interior of In₀.₅Ga₀.₅As": 0.07}, "band_offset_shift_eV": null, "neighbours_at_the_interface": "2 P at 2.52 Å and 2 As at 2.60 Å"}, "sites": [{"relaxed_in": "r2SCAN", "place": "the interior of InP", "sort": "in place of In", "height_over_the_boundary_A": -15.6, "neighbours": "4 P at 2.52 Å", "replaces_atom": 33, "counts_as_the_interface": false, "energy_eV": {"r2SCAN": 0.13, "HSE06": 0.14}}, {"relaxed_in": "r2SCAN", "place": "the seventh atomic layer of InP", "sort": "in place of In", "height_over_the_boundary_A": -9.6, "neighbours": "4 P at 2.52 to 2.53 Å", "replaces_atom": 51, "counts_as_the_interface": false, "energy_eV": {"r2SCAN": 0.12}}, {"relaxed_in": "r2SCAN", "place": "the third atomic layer of InP", "sort": "in place of In", "height_over_the_boundary_A": -3.7, "neighbours": "4 P at 2.52 to 2.54 Å", "replaces_atom": 67, "counts_as_the_interface": true, "energy_eV": {"r2SCAN": 0.03}, "band_offset_shift_eV": {"r2SCAN": null}}, {"relaxed_in": "r2SCAN", "place": "the first atomic layer of InP", "sort": "in place of In", "height_over_the_boundary_A": -0.9, "neighbours": "2 P at 2.50 Å and 2 As at 2.59 Å", "replaces_atom": 73, "counts_as_the_interface": true, "energy_eV": {"r2SCAN": 0.02}, "band_offset_shift_eV": {"r2SCAN": null}}, {"relaxed_in": "r2SCAN", "place": "the first atomic layer of InP", "sort": "in place of In", "height_over_the_boundary_A": -0.8, "neighbours": "2 P at 2.51 Å and 2 As at 2.60 Å", "replaces_atom": 75, "counts_as_the_interface": true, "energy_eV": {"r2SCAN": 0.0, "HSE06": 0.0}, "band_offset_shift_eV": {"r2SCAN": null, "HSE06": null}}, {"relaxed_in": "r2SCAN", "place": "the second atomic layer of In₀.₅Ga₀.₅As", "sort": "in place of Ga", "height_over_the_boundary_A": 2.3, "neighbours": "4 As at 2.56 to 2.58 Å", "replaces_atom": 83, "counts_as_the_interface": true, "energy_eV": {"r2SCAN": 0.01, "HSE06": 0.01}, "band_offset_shift_eV": {"r2SCAN": null, "HSE06": null}}, {"relaxed_in": "r2SCAN", "place": "the interior of In₀.₅Ga₀.₅As", "sort": "in place of Ga", "height_over_the_boundary_A": 14.0, "neighbours": "4 As at 2.57 Å", "replaces_atom": 115, "counts_as_the_interface": false, "energy_eV": {"r2SCAN": -0.07, "HSE06": -0.07}}, {"relaxed_in": "r2SCAN", "place": "the interior of In₀.₅Ga₀.₅As", "sort": "in place of In", "height_over_the_boundary_A": 14.0, "neighbours": "4 As at 2.56 to 2.57 Å", "replaces_atom": 113, "counts_as_the_interface": false, "energy_eV": {"r2SCAN": 0.04}}], "change_in_an_electrons_potential_energy": {"about": "In r²SCAN, with the dopant on that lowest site: the median over the other atoms in slices of 4 Å, against the deep atoms of InP.", "height_over_the_boundary_A": [-26, -22, -19, -14, -10, -6, -2, 2, 6, 10, 14, 18, 22, 26, 29], "eV": [-0.13, -0.09, -0.05, 0.01, 0.08, 0.16, 0.23, 0.1, -0.08, -0.16, -0.2, -0.21, -0.2, -0.19, -0.16]}, "why_null": ["For r²SCAN's shift, HSE06's shift, the lower density's shift and a shift in sites: the doped cell has a partly filled band or bent bands, so that the shift depends on where it's read."], "structures": {"about": "Cartesian positions in Å, both relaxed in r²SCAN. The doped one has the lowest site at the interface, and began from PET-MAD's relaxed structure. Atoms count from 1.", "cell": [[8.3534, 0.0, 0.0], [0.0, 8.3534, 0.0], [0.0, 0.0, 59.037]], "boundary_z": 28.12, "clean": ["In 0.000 0.000 0.768", "In 4.177 4.177 0.768", "In 4.176 0.000 0.716", "In 0.000 4.177 0.716", "P 2.101 0.021 2.221", "P 6.277 4.197 2.221", "P 6.252 -0.022 2.221", "P 2.076 4.154 2.221", "In 2.088 2.088 3.721", "In 6.265 6.264 3.720", "In 2.088 6.264 3.679", "In 6.265 2.088 3.679", "P 4.186 2.090 5.176", "P 0.010 6.267 5.176", "P 4.166 6.262 5.176", "P -0.011 2.085 5.176", "In 0.000 -0.001 6.656", "In 4.176 4.176 6.656", "In 4.176 -0.001 6.651", "In 0.000 4.176 6.650", "P 2.089 0.001 8.130", "P 6.266 4.178 8.130", "P 6.264 -0.003 8.130", "P 2.087 4.174 8.130", "In 2.088 2.087 9.609", "In 6.265 6.264 9.609", "In 2.088 6.264 9.604", "In 6.264 2.088 9.604", "P 4.177 2.088 11.083", "P 0.001 6.264 11.083", "P 4.175 6.264 11.083", "P -0.002 2.087 11.083", "In -0.001 -0.001 12.560", "In 4.176 4.176 12.560", "In 4.176 -0.001 12.560", "In 0.000 4.176 12.560", "P 2.088 -0.001 14.037", "P 6.264 4.176 14.037", "P 6.265 -0.001 14.037", "P 2.088 4.176 14.037", "In 2.088 2.088 15.514", "In 6.264 6.264 15.514", "In 2.088 6.264 15.514", "In 6.264 2.088 15.514", "P 4.176 2.087 16.990", "P -0.001 6.263 16.990", "P 4.176 6.265 16.990", "P 0.000 2.089 16.990", "In -0.001 -0.001 18.465", "In 4.176 4.176 18.465", "In 4.176 -0.001 18.469", "In -0.001 4.176 18.469", "P 2.085 -0.002 19.944", "P 6.262 4.175 19.944", "P 6.267 0.001 19.944", "P 2.090 4.178 19.944", "In 2.087 2.088 21.418", "In 6.264 6.265 21.418", "In 2.088 6.265 21.423", "In 6.264 2.088 21.423", "P 4.173 2.078 22.897", "P -0.004 6.255 22.897", "P 4.178 6.275 22.898", "P 0.002 2.098 22.898", "In -0.001 0.000 24.353", "In 4.175 4.177 24.353", "In 4.176 0.000 24.395", "In -0.001 4.177 24.395", "P 2.066 -0.012 25.853", "P 6.242 4.165 25.853", "P 6.285 0.013 25.853", "P 2.109 4.189 25.853", "In 2.088 2.089 27.306", "In 6.264 6.266 27.306", "In 2.088 6.266 27.358", "In 6.265 2.089 27.358", "As 4.150 1.977 28.914", "As -0.026 6.154 28.914", "As 4.202 6.379 28.914", "As 0.026 2.202 28.914", "In -0.002 0.001 30.340", "In 4.175 4.178 30.341", "Ga 4.175 0.001 30.397", "Ga -0.001 4.178 30.397", "As 2.157 -0.106 31.833", "As 6.334 4.071 31.833", "As 6.193 0.108 31.834", "As 2.017 4.284 31.834", "In 2.087 2.089 33.274", "In 6.263 6.266 33.274", "Ga 2.087 6.266 33.320", "Ga 6.264 2.090 33.320", "As 4.248 2.003 34.763", "As 0.071 6.180 34.763", "As 4.103 6.353 34.763", "As -0.073 2.176 34.763", "In -0.001 0.001 36.225", "In 4.175 4.178 36.225", "Ga 4.176 0.001 36.231", "Ga -0.001 4.178 36.231", "As 2.169 -0.085 37.693", "As 6.346 4.092 37.693", "As 6.182 0.087 37.693", "As 2.005 4.264 37.694", "In 2.087 2.089 39.156", "In 6.264 6.266 39.156", "Ga 2.087 6.266 39.161", "Ga 6.264 2.089 39.162", "As 4.258 2.006 40.624", "As 0.081 6.183 40.624", "As 4.094 6.350 40.624", "As -0.083 2.173 40.624", "In -0.001 0.001 42.090", "In 4.176 4.178 42.090", "Ga 4.175 0.001 42.090", "Ga -0.001 4.178 42.090", "As 2.171 -0.082 43.555", "As 6.347 4.094 43.555", "As 6.181 0.084 43.555", "As 2.004 4.261 43.555", "In 2.088 2.089 45.021", "In 6.264 6.266 45.021", "Ga 2.088 6.266 45.021", "Ga 6.265 2.089 45.021", "As 4.260 2.006 46.486", "As 0.083 6.183 46.486", "As 4.093 6.348 46.487", "As -0.084 2.171 46.487", "In -0.001 0.000 47.954", "In 4.176 4.177 47.954", "Ga 4.176 0.000 47.950", "Ga -0.001 4.177 47.950", "As 2.174 -0.081 49.417", "As 6.350 4.095 49.417", "As 6.178 0.083 49.417", "As 2.002 4.259 49.417", "In 2.088 2.089 50.886", "In 6.265 6.266 50.885", "Ga 2.088 6.265 50.879", "Ga 6.265 2.089 50.880", "As 4.263 2.015 52.348", "As 0.086 6.192 52.348", "As 4.090 6.338 52.348", "As -0.087 2.161 52.348", "In 0.000 0.000 53.837", "In 4.177 4.176 53.837", "Ga 4.176 0.000 53.791", "Ga 0.000 4.176 53.791", "As 2.195 -0.071 55.278", "As 6.372 4.106 55.278", "As 6.158 0.070 55.277", "As 1.981 4.247 55.277", "In 2.088 2.088 56.770", "In 6.265 6.265 56.770", "Ga 2.088 6.264 56.714", "Ga 6.265 2.088 56.714", "As 4.289 2.114 58.197", "As 0.112 6.291 58.197", "As 4.064 6.239 58.197", "As -0.112 2.062 58.197"], "doped": ["In -0.003 -0.010 0.807", "In 4.174 4.166 0.807", "In 4.174 -0.010 0.754", "In -0.003 4.166 0.754", "P 2.098 0.011 2.257", "P 6.274 4.188 2.257", "P 6.249 -0.032 2.257", "P 2.073 4.145 2.257", "In 2.085 2.078 3.762", "In 6.262 6.255 3.762", "In 2.085 6.255 3.719", "In 6.262 2.078 3.720", "P 4.184 2.081 5.215", "P 0.007 6.257 5.215", "P 4.164 6.252 5.215", "P -0.013 2.075 5.215", "In -0.003 -0.010 6.698", "In 4.174 4.166 6.698", "In 4.174 -0.010 6.693", "In -0.003 4.166 6.693", "P 2.087 -0.008 8.170", "P 6.263 4.169 8.170", "P 6.261 -0.013 8.170", "P 2.084 4.164 8.170", "In 2.085 2.078 9.653", "In 6.262 6.255 9.653", "In 2.085 6.255 9.649", "In 6.262 2.078 9.648", "P 4.175 2.078 11.125", "P -0.002 6.255 11.126", "P 4.173 6.254 11.126", "P -0.004 2.078 11.125", "In -0.004 -0.010 12.606", "In 4.174 4.166 12.606", "In 4.174 -0.010 12.606", "In -0.004 4.166 12.606", "P 2.085 -0.010 14.079", "P 6.262 4.166 14.081", "P 6.262 -0.010 14.081", "P 2.085 4.165 14.079", "In 2.085 2.077 15.562", "In 6.261 6.255 15.563", "In 2.085 6.254 15.559", "In 6.261 2.078 15.564", "P 4.172 2.076 17.037", "P -0.002 6.254 17.033", "P 4.171 6.255 17.033", "P -0.003 2.079 17.037", "In -0.001 -0.011 18.516", "In 4.170 4.167 18.516", "In 4.171 -0.013 18.520", "In -0.002 4.168 18.520", "P 2.083 -0.014 19.993", "P 6.259 4.172 19.984", "P 6.263 -0.014 19.985", "P 2.086 4.167 19.993", "In 2.084 2.076 21.476", "In 6.260 6.256 21.477", "In 2.084 6.253 21.484", "In 6.260 2.080 21.459", "P 4.182 2.064 22.932", "P -0.009 6.247 22.950", "P 4.177 6.260 22.950", "P -0.014 2.090 22.932", "In 0.017 0.002 24.409", "In 4.151 4.152 24.409", "In 4.154 -0.005 24.451", "In 0.015 4.158 24.450", "P 2.064 -0.045 25.898", "P 6.239 4.162 25.897", "P 6.283 -0.014 25.898", "P 2.102 4.201 25.898", "In 2.083 2.078 27.270", "In 6.258 6.249 27.391", "Mg 2.075 6.255 27.343", "In 6.263 2.074 27.383", "As 4.134 1.969 28.939", "As 0.020 6.116 28.928", "As 4.138 6.381 28.923", "As 0.036 2.177 28.943", "In -0.007 -0.049 30.329", "In 4.173 4.195 30.324", "Ga 4.192 -0.029 30.394", "Ga -0.023 4.175 30.399", "As 2.159 -0.120 31.844", "As 6.318 4.050 31.857", "As 6.199 0.102 31.857", "As 2.012 4.265 31.846", "In 2.086 2.072 33.272", "In 6.261 6.252 33.271", "Ga 2.086 6.250 33.314", "Ga 6.260 2.076 33.332", "As 4.243 1.984 34.781", "As 0.070 6.167 34.773", "As 4.101 6.338 34.774", "As -0.072 2.166 34.778", "In -0.002 -0.012 36.229", "In 4.173 4.164 36.229", "Ga 4.173 -0.017 36.239", "Ga -0.002 4.167 36.237", "As 2.166 -0.099 37.707", "As 6.344 4.078 37.705", "As 6.182 0.073 37.706", "As 2.004 4.253 37.706", "In 2.085 2.077 39.165", "In 6.261 6.252 39.166", "Ga 2.084 6.253 39.174", "Ga 6.262 2.076 39.171", "As 4.255 1.993 40.638", "As 0.078 6.170 40.639", "As 4.092 6.337 40.639", "As -0.085 2.161 40.638", "In -0.004 -0.011 42.105", "In 4.173 4.165 42.105", "Ga 4.173 -0.011 42.105", "Ga -0.004 4.165 42.106", "As 2.168 -0.094 43.573", "As 6.344 4.082 43.573", "As 6.178 0.073 43.573", "As 2.002 4.249 43.573", "In 2.084 2.077 45.041", "In 6.261 6.254 45.041", "Ga 2.084 6.255 45.041", "Ga 6.261 2.077 45.041", "As 4.256 1.996 46.508", "As 0.080 6.173 46.507", "As 4.089 6.336 46.507", "As -0.087 2.159 46.508", "In -0.004 -0.010 47.979", "In 4.173 4.166 47.979", "Ga 4.173 -0.011 47.973", "Ga -0.004 4.166 47.973", "As 2.171 -0.092 49.442", "As 6.347 4.085 49.442", "As 6.175 0.071 49.442", "As 1.998 4.248 49.442", "In 2.085 2.078 50.915", "In 6.261 6.255 50.915", "Ga 2.085 6.255 50.907", "Ga 6.261 2.078 50.907", "As 4.260 2.006 52.376", "As 0.083 6.183 52.376", "As 4.086 6.326 52.376", "As -0.090 2.150 52.376", "In -0.004 -0.010 53.870", "In 4.173 4.166 53.870", "Ga 4.173 -0.010 53.822", "Ga -0.003 4.166 53.822", "As 2.192 -0.080 55.309", "As 6.369 4.097 55.309", "As 6.154 0.059 55.309", "As 1.978 4.235 55.309", "In 2.085 2.078 56.807", "In 6.262 6.255 56.807", "Ga 2.085 6.255 56.748", "Ga 6.262 2.078 56.748", "As 4.286 2.104 58.231", "As 0.110 6.281 58.231", "As 4.061 6.228 58.231", "As -0.116 2.052 58.231"]}, "run_times": ["r²SCAN relaxation in our DFT code, 23 runs (160 atoms): 236 to 990 s each on 16 vCPUs (AMD EPYC, Intel Xeon).", "search of the dopant's sites with the learned potential PET-MAD (160 atoms): 124 s on 16 vCPUs (Intel Xeon).", "r²SCAN single point in our DFT code, 12 runs (2 to 160 atoms): 6 to 133 s each on 16 vCPUs (AMD EPYC).", "r²SCAN single point in our DFT code, 17 runs (160 atoms): 187 to 540 s each on 32 vCPUs (AMD EPYC).", "HSE06 single point in our DFT code, 10 runs (160 atoms): 180 to 232 s each on 32 vCPUs (AMD EPYC).", "HSE06 single point in our DFT code, 2 runs (2 atoms): 9 to 14 s each on 16 vCPUs (AMD EPYC).", "r²SCAN relaxation in our DFT code, 4 runs (320 atoms): 201 to 485 s each on 32 vCPUs (AMD EPYC).", "r²SCAN single point in our DFT code, 4 runs (320 atoms): 320 to 1,012 s each on 60 vCPUs (AMD EPYC, Intel Xeon).", "r²SCAN band edges of a bulk crystal in our DFT code, 4 runs (2 to 8 atoms): 5 to 19 s each on 16 vCPUs (AMD EPYC).", "HSE06 band edges of a bulk crystal in our DFT code, 2 runs (2 to 8 atoms): 9 to 37 s each on 16 vCPUs (AMD EPYC)."]}